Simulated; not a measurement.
{"formula": "TlHgO(PO4)", "space_group": "C2/c", "property": "refractive index and optical absorption", "method": {"name": "r²SCAN by independent particles, moved to HSE06's gap, without excitons, local fields, phonons or spin–orbit coupling", "program": "dft", "known_error": "In our tests on 54 crystals with direct gaps over 1.2 eV, it missed the refractive index measured below the gap by 3% on average, while Abbe numbers were about a quarter too high, and absorption near the edge was often only half the measured."}, "notes": ["Local fields, which are strong in a molecule or a molecular ion, would lower the index most along its bonds, and can halve the birefringence. If p, d or f levels of Tl and Hg form a band edge, spin–orbit coupling mixes them, which can brighten a weak or forbidden transition, though not one that parity forbids, and can shrink the spread between polarisations.", "The onsets share the error of HSE06's gap. In our tests on 150 semiconductors to which it gave 1 to 4 eV, HSE06 missed the measured gap by 0.3 eV on average, and was up to about 1 eV too narrow in ionic ones.", "The remaining notes are on the crystal's structure and ground state.", "The gap in r²SCAN is typically 20 to 30% too narrow, by our tests."], "structure": {"cell": {"a": 7.344, "b": 8.87, "c": 7.465, "beta": 114.19}, "sites": [["Tl", "4a", 0, 0, 0], ["Hg", "4e", 0, 0.3382, 0.25], ["P", "4e", 0, 0.6692, 0.25], ["O", "4e", 0, 0.1055, 0.25], ["O", "8f", 0.0986, 0.233, 0.6443], ["O", "8f", 0.1556, 0.4404, 0.8989]], "relaxed_in": "r²SCAN", "starting_structure": "a calculated one from the Alexandria database"}, "values": {"refractive_index_at_long_wavelengths": 1.96, "electronic_permittivity": 3.83, "refractive_index_at_589_nm": 2.02, "refractive_index_at_589_nm_by_polarisation": {"at 13° from a": 1.91, "at 11° from c": 2.02, "along b": 2.11}, "birefringence_at_long_wavelengths": 0.186, "birefringence_at_589_nm": 0.197, "abbe_number": null, "onset_of_direct_absorption_at_1_per_μm_eV": 3.1, "onset_above_band_gap_eV": 0.91, "onset_of_direct_absorption_at_10_per_μm_eV": 4.42, "direct_absorption_at_589_nm_per_μm": 0, "efficiency_of_an_ideal_solar_cell_0.5_μm_thick_by_direct_absorption_percent": 4.2}, "ground_state": {"method": "r²SCAN", "program": "dft", "energy_above_hull_meV_per_atom": 7, "magnetic_order": "none"}, "notes_on_the_results": {"notes": ["Every transition is moved up by 1.03 eV, which makes the least direct gap 2.48 eV, as in HSE06. The band gap in HSE06 is 2.20 eV, and without phonons nothing is absorbed between the two.", "The transition across r²SCAN's least direct gap, at Γ, is forbidden or nearly so: its Kane energy 2|p|²/m is under 0.01 eV. The first transition at that point whose mean Kane energy is 1 eV or more lies 1.63 eV higher.", "Direct absorption that is under 1 per μm, but can still matter in a thick piece, begins at the least direct gap of 2.48 eV.", "Some polarisation reaches 1 per μm at 2.72 eV, and at 3.17 eV all of them do, a spread of 0.46 eV. The first polarisation lies at 37° from a and the last at 30° from a, 67° apart.", "Up to 9 eV, the mean ε₂, smoothed by 0.1 eV, has a peak of 3.8 at 6.2 eV.", "The mean index rises by 0.0552 from 656 to 486 nm, for an Abbe number of 18.4, which doesn't count, since the crystal absorbs at or near those wavelengths.", "Sunlight (AM1.5G) offers 10.7 mA/cm² above the band gap of 2.20 eV, of which a film 500 nm thick on a mirror, with no reflection at its front, absorbs 2.5 by direct transitions. With only the radiative loss of a perfect absorber with that gap, a film's efficiency would be 4.2%."]}, "run_times": {"this_property": ["HSE06 single point with band energies (16 atoms, 84 k-points, bands at 4 k-points): 18 s on 16 vCPUs (AMD EPYC).", "r²SCAN single point with independent-particle optics (16 atoms, 100 k-points, 116 bands, k·p interpolation between the k-points): 85 s on 4 vCPUs (Intel Xeon).", "r²SCAN single point with independent-particle optics (16 atoms, 100 k-points, 1 k-point for the optics, 21 empty bands): 32 s on 4 vCPUs (Intel Xeon).", "Together these used 13 vCPU-minutes."]}}